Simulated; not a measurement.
{"formula": "KCoF3", "space_group": "Pm-3m", "property": "the elastic constants, and the bulk, shear and Young's moduli", "method": {"name": "small strains, starting from the crystal as relaxed in revPBE+D3", "program": "our DFT code", "run_in": "revPBE+D3", "as_run": ["Our DFT code strained the relaxed crystal, in revPBE+D3."], "in_general": "The cell is strained slightly along each independent direction, its atoms are relaxed, and the elastic constants are read from the stresses, in the ground state's own method and magnetic order. The moduli are Hill's means for a dense polycrystal at 0 K. They say how a perfect crystal gives at first, and nothing of when it yields or breaks. Our DFT code, VASP or ABINIT gives the forces and stresses, and our own scripts fit the constants to them. Outside our DFT code they also relax the atoms, and they correct VASP's stress for its cutoff."}, "notes": ["Our DFT code strained the relaxed crystal, in revPBE+D3."], "structure": {"cell": {"a": 4.123}, "sites": [["K", "1a", 0, 0, 0], ["Co", "1b", 0.5, 0.5, 0.5], ["F", "3c", 0, 0.5, 0.5]], "relaxed_in": "revPBE+D3", "starting_structure": "a measured one from the Crystallography Open Database"}, "values": {"bulk_modulus_in_GPa": null, "shear_modulus_in_GPa": null, "Young's_modulus_in_GPa": null}, "notes_on_the_results": {"notes": ["Stiffness: no result. This state's structure is not its own minimum, so it has no elastic constants."]}}